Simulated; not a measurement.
{"formula": "LaNiRhGaSb", "space_group": "P4/nmm", "property": "Bader charges", "method": {"name": "r²SCAN, with Bader's analysis of the density", "program": "our DFT code", "known_error": "In our tests on over 100 crystals, our DFT code's and VASP's mean charges of an element differed by 0.01 e in the median, and by about 0.3 e at most, in perchlorates, where our DFT code's match a calculation with all the electrons."}, "notes": ["A Bader charge is not an oxidation state: in a salt it's usually smaller, and in an alloy it also counts how the atoms share the space.", "Our own script averages the atoms' charges, and gives any maximum of the density on a bond between two like atoms of a non-metal or metalloid to those atoms.", "Electrons between the atoms, as in an electride, count as an atom's unless the density has a maximum there.", "The values leave out spin–orbit coupling."], "structure": {"origin_choice": 2, "cell": {"a": 4.315, "c": 10.354}, "sites": [["La", "2c", 0.25, 0.25, 0.2673], ["Ni", "2c", 0.25, 0.25, 0.6135], ["Rh", "2a", 0.75, 0.25, 0], ["Ga", "2b", 0.75, 0.25, 0.5], ["Sb", "2c", 0.25, 0.25, 0.8539]], "relaxed_in": "r²SCAN", "starting_structure": "a calculated one from the Open Quantum Materials Database"}, "values": {"mean_charges_e": {"La": 1.53, "Ni": -0.68, "Rh": -0.6, "Ga": -0.13, "Sb": -0.12}, "mean_basin_volumes_Å3": {"La": 21.4, "Ni": 16.4, "Rh": 19.6, "Ga": 16.9, "Sb": 22.1}}, "ground_state": {"method": "r²SCAN", "program": "our DFT code", "energy_above_hull_meV_per_atom": 101, "magnetic_order": "none"}, "run_times": {"this_property": ["Our DFT code, r²SCAN single point with Bader charges (10 atoms, 432 k-points): 42 s on 4 vCPUs (Intel Xeon)."]}}